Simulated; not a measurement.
{"reaction": "SiH3(NiPr2) + HF → SiH3F + HNiPr2", "what": "Exchange of NiPr2 in (diisopropylamino)silane (DIPAS) with HF, in the gas", "ligands": {"NiPr2": "diisopropylamido"}, "about": "Each species is calculated as one uncharged molecule in vacuum, in its lowest form found, whatever its form in a real solid, liquid or vapour. Molecules are chosen to fill series, and some have never been made.", "series": ["Exchange of X in SiH3X with HF, in the gas", "Exchange of NiPr2 in SiH3(NiPr2) with a co-reactant, in the gas"], "method": {"program": "The DFT code, in Gaussian basis sets, with all electrons and scalar relativity (X2C).", "structures": "Shapes, conformers and spins were searched with the learned potential OrbMol-v2. The lowest few of each spin were then relaxed in PBE0-D3(BJ), which also gave the harmonic vibrations. That used x2c-TZVPPall on C and H, and the energies' basis on other atoms.", "energies": "Single points on those structures, each with a search for lower electronic states, in x2c-TZVPPall (quadruple zeta from K on) with added diffuse functions, and with no counterpoise correction. Open shells are unrestricted, and so is a singlet where that lowers it. Each species has the spin that is lowest in ωB97M-V, which is the main method. ωB97M(2) is a double hybrid.", "CCSD(T)": "On restricted Hartree–Fock orbitals, in x2c-TZVPPall, plus MP2's change on going to x2c-QZVPPall with added diffuse functions. Hf to Hg instead have cc-pwCVTZ-PP and cc-pwCVQZ-PP, with core potentials. The valence is correlated, with any shells just under it, and the rest is frozen. It isn't extrapolated to a complete basis.", "thermal_terms": "An ideal gas at 1 bar, of rigid rotors with PBE0-D3(BJ)'s unscaled harmonic vibrations. The entropy of modes under about 100 cm⁻¹ is damped by Grimme's formula. Only one conformer counts, so entropies and free energies of floppy molecules are rough. All the methods share these terms, and the spin–orbit shift.", "charges_and_bond_orders": "Intrinsic charges and spin populations come from the DFT code's own form of intrinsic atomic orbitals, and bond orders are Wiberg–Mayer indices in similar orbitals.", "spin_orbit_coupling": "Only degenerate radicals' first-order lowering is counted, from their PBE0 orbitals, or for a free atom from the DFT code's built-in PBE atom."}, "check_against_measurements": "This reaction counts as unchecked, as the check had too few cases like it. On 30 measured exchange enthalpies (nearly all the mean, per ligand, of replacing all of a centre's halides, methyls or hydrides with HF or water), ωB97M-V is off by a mean of 5 kJ/mol (11%), and passes the marks that were set beforehand.", "check_of_the_search": "Of 139 random reactions that were searched again, with 2.5 times the effort and other random starts, 0 of 263 species and 2 of 32 saddles came out over 4 kJ/mol lower. The largest fall in a barrier was 41 kJ/mol (13%). The reaction enthalpies moved by a mean of 0.1 kJ/mol (0.04%). That leaves out 1 whose repeat hadn't ended.", "products_less_reactants": {"enthalpy_at_298_K_kJ_per_mol": {"ωB97M-V": -86.1, "PBE0-D3(BJ)": -80.2, "r²SCAN-D4": -90.7, "ωB97M(2)": -86.8, "CCSD(T)": -87.1}, "agreement": "The 5 values agree on its sign. They span 10 kJ/mol, or 12% of ωB97M-V's.", "its_parts_kJ_per_mol": {"ωB97M-V electronic energy": -90.2, "spin–orbit shift": 0.0, "PBE0-D3(BJ) zero-point energy": 8.0, "heating to 298 K": -3.9}, "PBE0-D3(BJ)_entropy_at_298_K_J_per_mol_K": 18, "ωB97M-V_Gibbs_energy_at_1_bar_kJ_per_mol": {"298 K": -92, "500 K": -96, "700 K": -99}, "D3(BJ)_dispersion's_part_of_PBE0's_value_kJ_per_mol": 13.6}, "barrier": {"path": "One step, in the reactant's spin, in which one molecule of the co-reactant binds to the centre, and passes a hydrogen to the leaving ligand's donor atom. No other mechanism was searched, and one may be faster. Any complex of the two reactants isn't calculated here. Where a Lewis acid meets a base such as NH3 or H2O, the barrier from their complex can be higher by 100 kJ/mol or more.", "search": "It's the lowest found in 32 tries with the learned potential OrbMol-v2, refined in PBE0-D3(BJ). Only the potential's own saddle, which lies close by, was followed downhill to both sides.", "check_against_measurements": "This kind of step is unchecked, as the check had no such case. A check on 9 measured activation energies (of β-hydride elimination from alkyls of B, Al and Ga, and of the decay of SiH4, Si2H6 and GeH4) missed its marks, as only 5 gave a saddle in PBE0. With ωB97M-V added for such saddles, 9 of the same cases give one, and ωB97M-V is off by a mean of 10 kJ/mol (6.3%), and most on Si2H6, whose saddle lies under its products. Its changes between like molecules are 83% off, and too few are clear for a verdict.", "from_the_separate_reactants_to_the_saddle_without_tunnelling": {"enthalpy_at_298_K_kJ_per_mol": {"ωB97M-V": 5.2, "PBE0-D3(BJ)": 3.5, "r²SCAN-D4": -4.1, "ωB97M(2)": 8.4, "CCSD(T)": 14.2}, "agreement": "The 5 values disagree on its sign. They span 18 kJ/mol, or 350% of ωB97M-V's.", "its_parts_kJ_per_mol": {"ωB97M-V electronic energy": 3.9, "spin–orbit shift": 0.0, "PBE0-D3(BJ) zero-point energy": 8.3, "heating to 298 K": -7.0}, "PBE0-D3(BJ)_entropy_at_298_K_J_per_mol_K": -163, "ωB97M-V_Gibbs_energy_at_1_bar_kJ_per_mol": {"298 K": 54, "500 K": 87, "700 K": 120}, "D3(BJ)_dispersion's_part_of_PBE0's_value_kJ_per_mol": -8.4}, "saddle_in_PBE0-D3(BJ)": {"imaginary_wavenumber_cm⁻¹": 412, "breaking": [{"bond": "F–H", "length_Å": 1.28, "order": 0.27}, {"bond": "Si–N", "length_Å": 1.842, "order": 0.69}], "forming": [{"bond": "N–H", "length_Å": 1.153, "order": 0.56}, {"bond": "Si–F", "length_Å": 2.28, "order": 0.13}], "moving_hydrogen's_intrinsic_charge_e": 0.36, "centre's_intrinsic_charge_e": 0.79, "atoms_Å": "Si 0.000 0.000 0.000; H -0.085 -0.922 -1.181; H -0.576 1.264 -0.492; H -0.654 -0.737 1.096; C 2.142 -2.335 0.163; C 2.570 -1.015 0.782; C 2.452 -1.054 2.295; N 1.818 0.157 0.254; C 2.499 0.952 -0.806; C 3.681 1.707 -0.223; C 2.882 0.129 -2.021; H 1.119 -2.590 0.448; H 2.195 -2.321 -0.925; H 2.793 -3.132 0.527; H 3.618 -0.842 0.527; H 1.412 -1.178 2.603; H 2.819 -0.132 2.746; H 3.030 -1.891 2.690; H 1.757 1.694 -1.116; H 4.477 1.033 0.098; H 3.371 2.312 0.630; H 4.101 2.372 -0.979; H 2.023 -0.399 -2.436; H 3.280 0.788 -2.794; H 3.658 -0.601 -1.783; F 0.521 1.408 1.715; H 1.509 0.871 1.105"}}, "rates": {"method": "Transition-state theory for this one path, with no tunnelling or recrossing, for a free precursor molecule in 100 Pa of the co-reactant. It's capped where the step or its reverse would outrun the collisions of hard spheres 5 Å across. Where the two bind by over about 90 kJ/mol, most of the precursor can be held as their complex, and reacts more slowly than this. It's the forward rate alone, in the high-pressure limit, so a small molecule at a reactor's pressure can be far slower, and a surface far faster. The rates aren't checked against measurements, and an error of 10 kJ/mol changes one 8-fold at 300 °C. The methods share their entropies, whose error can be tenfold too, and isn't in the spread.", "200 °C": {"log10_of_the_rate_per_s": {"ωB97M-V": 0.9, "PBE0-D3(BJ)": 1.1, "r²SCAN-D4": 1.9, "ωB97M(2)": 0.5, "CCSD(T)": -0.1}, "spread_across_methods_in_powers_of_ten": 2.0, "in_ωB97M-V": {"set_by": "the saddle", "ΔH_kJ_per_mol": 3, "log10_of_the_prefactor_of_exp(−ΔH/RT)_per_s": 1.3}}, "300 °C": {"log10_of_the_rate_per_s": {"ωB97M-V": 1.1, "PBE0-D3(BJ)": 1.2, "r²SCAN-D4": 1.9, "ωB97M(2)": 0.8, "CCSD(T)": 0.2}, "spread_across_methods_in_powers_of_ten": 1.7, "in_ωB97M-V": {"set_by": "the saddle", "ΔH_kJ_per_mol": 3, "log10_of_the_prefactor_of_exp(−ΔH/RT)_per_s": 1.3}}, "400 °C": {"log10_of_the_rate_per_s": {"ωB97M-V": 1.2, "PBE0-D3(BJ)": 1.3, "r²SCAN-D4": 1.9, "ωB97M(2)": 0.9, "CCSD(T)": 0.5}, "spread_across_methods_in_powers_of_ten": 1.4, "in_ωB97M-V": {"set_by": "the saddle", "ΔH_kJ_per_mol": 3, "log10_of_the_prefactor_of_exp(−ΔH/RT)_per_s": 1.4}}}, "species": [{"species": "SiH3(NiPr2)", "name": "(diisopropylamino)silane (DIPAS)", "formula": "C6H17NSi", "spin": "singlet", "starts_relaxed": {"by the learned potential": 32, "by DFT, until clearly higher": 2}, "in_PBE0-D3(BJ)": {"bonds_to_the_centre": [{"ligand": "H", "count": 2, "distances_Å": {"Si–H": 1.496}, "bond_order": 0.89, "relaxed_force_constant_N_per_m": 265, "ligand's_intrinsic_charge_e": -0.17}, {"ligand": "H", "count": 1, "distances_Å": {"Si–H": 1.486}, "bond_order": 0.94, "relaxed_force_constant_N_per_m": 278, "ligand's_intrinsic_charge_e": -0.14}, {"ligand": "NiPr2", "count": 1, "distances_Å": {"Si–N": 1.716}, "bond_order": 0.9, "relaxed_force_constant_N_per_m": 426, "ligand's_intrinsic_charge_e": -0.32}], "angles_degrees": {"H–Si–H": [107, 110], "H–Si–N": [108, 110, 115]}, "centre's_charge_e": {"intrinsic": 0.76, "Bader": 2.83}, "dipole_moment_D": 1.33, "highest_filled_level_eV": -6.21, "orbital_gap_eV": 5.99, "zero_point_energy_kJ_per_mol": 578.1, "entropy_at_298_K_J_per_mol_K": 434, "strongest_harmonic_infrared_bands_[cm⁻¹,km/mol]": [[972, 317], [1230, 185], [2152, 162], [2212, 210], [3123, 121]], "atoms_Å": "Si 0.000 0.000 0.000; H -0.623 -0.753 -1.132; H -0.456 1.410 -0.116; H -0.522 -0.604 1.254; C 2.022 -2.450 0.232; C 2.494 -1.065 0.655; C 2.511 -0.926 2.171; N 1.716 0.002 0.026; C 2.427 0.915 -0.865; C 3.494 1.716 -0.129; C 2.999 0.220 -2.096; H 0.997 -2.633 0.566; H 2.048 -2.557 -0.853; H 2.651 -3.228 0.672; H 3.524 -0.954 0.304; H 1.504 -1.030 2.580; H 2.892 0.053 2.463; H 3.140 -1.694 2.628; H 1.678 1.633 -1.218; H 4.287 1.069 0.253; H 3.057 2.252 0.714; H 3.959 2.442 -0.800; H 2.214 -0.308 -2.641; H 3.460 0.944 -2.771; H 3.768 -0.507 -1.821"}}, {"species": "HF", "name": "hydrogen fluoride", "formula": "HF", "smiles": "F", "spin": "singlet"}, {"species": "SiH3F", "name": "fluorosilane", "formula": "H3FSi", "spin": "singlet", "starts_relaxed": {"by the learned potential": 16, "by DFT, until clearly higher": 3}, "in_PBE0-D3(BJ)": {"bonds_to_the_centre": [{"ligand": "H", "count": 3, "distances_Å": {"Si–H": 1.481}, "bond_order": 0.93, "relaxed_force_constant_N_per_m": 290, "ligand's_intrinsic_charge_e": -0.15}, {"ligand": "F", "count": 1, "distances_Å": {"Si–F": 1.601}, "bond_order": 0.66, "relaxed_force_constant_N_per_m": 518, "ligand's_intrinsic_charge_e": -0.57}], "angles_degrees": {"F–Si–H": [108], "H–Si–H": [111]}, "centre's_charge_e": {"intrinsic": 1.01, "Bader": 2.88}, "dipole_moment_D": 1.3, "highest_filled_level_eV": -9.79, "orbital_gap_eV": 9.32, "zero_point_energy_kJ_per_mol": 71.4, "entropy_at_298_K_J_per_mol_K": 239, "strongest_harmonic_infrared_bands_[cm⁻¹,km/mol]": [[717, 103], [871, 65], [954, 155], [979, 183], [2250, 287]], "atoms_Å": "Si 0.000 0.000 0.000; H 0.004 1.118 -0.970; H -0.949 0.270 1.104; H 1.362 -0.237 0.529; F -0.480 -1.324 -0.762"}}, {"species": "HNiPr2", "name": "diisopropylamine", "formula": "C6H15N", "smiles": "CC(C)NC(C)C", "spin": "singlet"}], "run_times": ["search over shapes, conformers and spins, with the learned potential OrbMol-v2, 4 runs (2 to 25 atoms): 10 to 113 s each on 4 vCPUs (AMD EPYC, Intel Xeon).", "PBE0-D3(BJ) relaxations and vibrations, in the DFT code, 2 runs (22 to 25 atoms): 46 to 75 s each on 8 vCPUs (AMD EPYC).", "single points in four functionals, with PBE0's charges and bond orders, in the DFT code, 3 runs (22 to 27 atoms): 59 to 120 s each on 8 vCPUs (AMD EPYC).", "PBE0-D3(BJ) relaxations and vibrations, in the DFT code, 2 runs (2 to 5 atoms): 4 to 22 s each on 4 vCPUs (AMD EPYC).", "single points in four functionals, with PBE0's charges and bond orders, in the DFT code, 2 runs (2 to 5 atoms): 9 to 12 s each on 4 vCPUs (AMD EPYC).", "CCSD(T) in a triple-zeta basis, and MP2 in a quadruple-zeta one, in the DFT code (25 atoms): 213 s on 32 vCPUs (AMD EPYC).", "CCSD(T) in a triple-zeta basis, and MP2 in a quadruple-zeta one, in the DFT code, 2 runs (2 to 5 atoms): 3 to 4 s each on 4 vCPUs (AMD EPYC).", "CCSD(T) in a triple-zeta basis, and MP2 in a quadruple-zeta one, in the DFT code (22 atoms): 198 s on 16 vCPUs (AMD EPYC).", "search for the saddle point, with the learned potential OrbMol-v2 (27 atoms): 389 s on 4 vCPUs (AMD EPYC).", "PBE0-D3(BJ) saddle search and vibrations, in the DFT code (27 atoms): 108 s on 8 vCPUs (AMD EPYC).", "CCSD(T) in a triple-zeta basis, and MP2 in a quadruple-zeta one, in the DFT code (27 atoms): 25 s on one H100."]}